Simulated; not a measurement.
{"formula": "Gd5In3O", "space_group": "I4/mcm", "property": "surface energy and work function", "of": {"face": "(0 0 1)", "terminations": ["half a plane of Gd, with InO at 1.37 Å beneath it as cut", "half a plane of Gd, with GdIn2 at 2.23 Å beneath it as cut"]}, "method": {"name": "r²SCAN on a slab", "program": "dft", "known_error": "In our r²SCAN tests on four faces of Fe and Ni, work functions were 0.25 to 1.0 eV too low, and Fe's mean surface energy matched measurement; other magnets' are untested."}, "notes": ["The slab was started in the crystal's magnetic order, and no other was tried at the face.", "The surface stress is rough: in our test on one face of a metal, it went from 0.8 to 1.9 N/m with the mesh and the thickness.", "The moments are sizes, for each element's outermost atoms, however deep those lie. Each is within a sphere whose radius is about 0.4 of its atom's shortest bond, so a change in that bond at the face changes the value by that alone.", "The cut leaves half of one plane on each side, and a face that ends in a whole plane can have very different values.", "The cut breaks 17.8 Gd–Gd (3.52 to 3.84 Å), 17.8 Gd–In (3.25 to 3.61 Å) and 3.0 Gd–O (2.25 Å) bonds per nm², for the two new faces together.", "The slab's two sides differ, so its energy and stress are their means, and any pair of numbers is in the order of the terminations.", "The slab is bare and stoichiometric. A learned potential (PET-OMat, with Tb for Gd) chose its cut and starting positions, from which r²SCAN relaxed it, with its middle held. A reconstruction may have been missed, and no other thickness was tried.", "The remaining notes are on the crystal's structure and ground state.", "r²SCAN can choose the wrong magnetic order in a metal."], "caution": "The crystal's structure or ground state is in some doubt; see the notes after the results.", "values": {"mean_surface_energy_J_per_m2": 1.26, "work_function_eV": [2.48, 2.54], "mean_tensile_surface_stress_averaged_over_directions_N_per_m": 0.2, "outer_atoms_move_out_from_slab_middle_A": [{"Gd": -0.22}, {"Gd": -0.29}], "moment_within_spheres_of_topmost_atoms_μB": [{"Gd": 6.82}, {"Gd": 7.4}], "their_moment_within_spheres_in_the_crystal_μB": [{"Gd": 6.95}, {"Gd": 6.95}]}, "structure": {"cell": {"a": 8.217, "c": 14.377}, "sites": [["Gd", "4c", 0, 0, 0], ["Gd", "16l", 0.1541, 0.6541, 0.155], ["In", "4a", 0, 0, 0.25], ["In", "8h", 0.3677, 0.8677, 0], ["O", "4b", 0, 0.5, 0.25]], "relaxed_in": "r²SCAN", "starting_structure": "a guess, made by putting other elements into another crystal's structure, and relaxing or resizing it with learned potentials", "slab": {"atoms": 36, "thickness_A": 14.4, "surface_cell": {"a": 8.22, "b": 8.22, "gamma": 90.0}}}, "ground_state": {"method": "r²SCAN", "program": "dft", "energy_above_hull_meV_per_atom": 0, "magnetic_order": "antiferromagnetic"}, "notes_on_the_results": {"notes": ["Another cut of this face gives 1.1 J/m², as the mean of its two sides.", "The remaining notes are on the crystal's structure and ground state.", "In its magnetic order, a distortion shifts atoms by up to 0.01 Å, which is averaged out in the structure that is given."]}, "run_times": {"this_property": ["The learned potential PET-OMat, first guess at the structure, which DFT may not use (36 atoms): 8 s on 4 vCPUs (AMD EPYC).", "The learned potential PET-OMat, screening and relaxations of candidate slabs, 3 runs (at most 96 atoms): from 31 s (1 face) to 2.0 min (6 faces) on 16 vCPUs, summing to 3.5 min.", "r²SCAN relaxation in a fixed cell, 4 runs (72 atoms, spin-polarised, cell with vacuum): from 9.4 min (10 k-points, 6 steps) to 25 min (15 k-points, 9 steps) on 32 vCPUs (AMD EPYC), summing to 59 min.", "r²SCAN relaxation in a fixed cell, 2 runs (36 atoms, 25 k-points, spin-polarised, cell with vacuum): 2.1 min (4 steps) and 7.8 min (6 steps) on 16 vCPUs (AMD EPYC).", "r²SCAN single point, 4 runs (72 atoms, spin-polarised, cell with vacuum): from 11 min (21 k-points) to 34 min (28 k-points) on 32 vCPUs, summing to 95 min.", "r²SCAN single point, 5 runs (36 atoms, spin-polarised): from 1.9 min (245 k-points) to 8.3 min (49 k-points, cell with vacuum) on 16 vCPUs (AMD EPYC), summing to 22 min.", "Together these used 91 vCPU-hours.", "These runs were for 6 cuts of its faces together."]}}